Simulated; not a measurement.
{"formula": "NbCoAl", "space_group": "Amm2", "property": "altermagnetism and spin splitting", "method": {"name": "r²SCAN", "program": "dft", "known_error": "Its classing of a given order agreed with a second analysis for all 137 antiferromagnets in our tests, so it is as sure as the calculated order and structure."}, "notes": ["The remaining notes are on the crystal's structure and ground state.", "r²SCAN puts the magnetic metals Cr, Fe and Co too low in energy beside many of their compounds, so one that has been made can seem unstable, most of all where that element is among its competing phases.", "r²SCAN can give a metal moments that are too large, or that the real one lacks, and can choose the wrong order."], "caution": "The crystal's structure or ground state is in some doubt; see the notes after the results.", "structure": {"cell": {"a": 7.958, "b": 5.025, "c": 8.43}, "sites": [["Nb", "4c", 0.1759, 0, 0], ["Nb", "4c", 0.2962, 0, 0.3296], ["Co", "2a", 0, 0, 0.4936], ["Co", "2b", 0.5, 0, 0.8268], ["Co", "4d", 0, 0.2412, 0.2509], ["Al", "4c", 0.2392, 0, 0.6723], ["Al", "4e", 0.5, 0.2431, 0.0717]], "relaxed_in": "r²SCAN", "starting_structure": "a calculated one from the Materials Project"}, "values": {"is_altermagnet": false, "largest_spin_moment_within_a_sphere_μB": 1.32}, "ground_state": {"method": "r²SCAN", "program": "dft", "energy_above_hull_meV_per_atom": 112, "magnetic_order": "antiferromagnetic"}, "notes_on_the_results": {"notes": ["In the calculated order, spins are opposed in half of the Co1–Co3 pairs at 2.38 Å and in all of the Co3–Co3 pairs at 2.42 Å. An element's sites are numbered as they come in the structure. The real crystal's pattern can be another.", "It isn't an altermagnet, since a translation takes one spin's atoms to the other's, which makes the two spins' bands the same at every k-point. None of the orders that were searched is one.", "The remaining notes are on the crystal's structure and ground state.", "In its magnetic order, a distortion strains the crystal by up to 0.4% and shifts atoms by up to 0.02 Å, which is averaged out in the structure that is given."]}}